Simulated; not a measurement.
{"formula": "ScMgAg2", "space_group": "Fm-3m", "property": "Bader charges", "method": {"name": "r²SCAN, with Bader's analysis of the density", "program": "our DFT code", "known_error": "In our tests on over 100 crystals, our DFT code's and VASP's mean charges of an element differed by 0.01 e in the median, and by about 0.3 e at most, in perchlorates, where our DFT code's match a calculation with all the electrons."}, "notes": ["A Bader charge is not an oxidation state: in a salt it's usually smaller, and in an alloy it also counts how the atoms share the space.", "Our own script averages the atoms' charges, and gives any maximum of the density on a bond between two like atoms of a non-metal or metalloid to those atoms.", "Electrons between the atoms, as in an electride, count as an atom's unless the density has a maximum there."], "values": {"mean_charges_e": {"Sc": 1.55, "Mg": 1.53, "Ag": -1.54}, "mean_basin_volumes_Å3": {"Sc": 11.9, "Mg": 6.4, "Ag": 28.6}}, "structure": {"cell": {"a": 6.711}, "sites": [["Sc", "4a", 0, 0, 0], ["Mg", "4b", 0.5, 0.5, 0.5], ["Ag", "8c", 0.25, 0.25, 0.25]], "relaxed_in": "r²SCAN", "starting_structure": "a calculated one from the Open Quantum Materials Database"}, "ground_state": {"method": "r²SCAN", "program": "our DFT code", "energy_above_hull_meV_per_atom": 0, "magnetic_order": "none"}, "run_times": {"this_property": ["Our DFT code, r²SCAN single point with Bader charges (4 atoms, 14×14×14 k-mesh): 9 s on 4 vCPUs (AMD EPYC)."]}}